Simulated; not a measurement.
{"formula": "C15H19NO", "space_group": "P-1", "property": "band gap", "method": {"name": "HSE06, without phonons or spin–orbit coupling, but for the values that name the coupling", "program": "dft", "known_error": ""}, "notes": ["HSE06's band edges were sought on its k-mesh, at points where the ground state's bands lie at or near their edges, and where its own levels pointed to a narrower gap. So a place that symmetry doesn't fix is usually taken from those bands, and is only rough.", "Coordinates of k are in the reciprocal axes of the conventional cell."], "values": {"band_gap_eV": 3.36, "gap_type": "indirect", "valence_top_at": "zone-boundary point k = (0, 0.5, −0.5)", "conduction_bottom_at": "zone-boundary point k = (0.5, 0, 0)", "least_direct_gap_eV": 3.55, "least_direct_gap_at": "near k = (0.22, 0.07, 0.21)", "band_gap_with_spin_orbit_eV": 3.36}, "structure": {"cell": {"a": 6.769, "b": 7.284, "c": 14.163, "alpha": 98.99, "beta": 92.55, "gamma": 117.08}, "sites": [["C", "2i", -0.0148, 0.2453, 0.0231], ["C", "2i", 0.0163, 0.2531, 0.2676], ["C", "2i", 0.0841, 0.4105, 0.2015], ["C", "2i", 0.1011, 0.5259, 0.8111], ["C", "2i", 0.0938, 0.3128, 0.3619], ["C", "2i", 0.1106, 0.2989, 0.1076], ["C", "2i", 0.1624, 0.3164, 0.5195], ["C", "2i", 0.2414, 0.529, 0.4093], ["C", "2i", 0.2823, 0.535, 0.5045], ["C", "2i", 0.3148, 0.696, 0.3513], ["C", "2i", 0.316, 0.6049, 0.246], ["C", "2i", 0.3509, 0.9321, 0.1966], ["C", "2i", 0.3979, 0.7716, 0.1849], ["C", "2i", 0.4196, 0.7165, 0.5835], ["C", "2i", 0.4605, 0.2508, 0.8901], ["H", "2i", 0.0347, 0.9709, 0.5806], ["H", "2i", 0.0135, 0.1581, 0.9606], ["H", "2i", 0.0669, 0.4249, 0.864], ["H", "2i", 0.1046, 0.9087, 0.7635], ["H", "2i", 0.1165, 0.4435, 0.7428], ["H", "2i", 0.1485, 0.714, 0.9873], ["H", "2i", 0.2017, 0.7662, 0.3554], ["H", "2i", 0.262, 0.6658, 0.836], ["H", "2i", 0.2434, 0.2542, 0.1131], ["H", "2i", 0.2502, 0.954, 0.2503], ["H", "2i", 0.318, 0.7771, 0.6215], ["H", "2i", 0.3196, 0.2652, 0.8574], ["H", "2i", 0.3941, 0.1164, 0.9259], ["H", "2i", 0.4117, 0.0476, 0.1509], ["H", "2i", 0.4359, 0.542, 0.2475], ["H", "2i", 0.444, 0.6058, 0.0552], ["H", "2i", 0.4824, 0.822, 0.3809], ["H", "2i", 0.5, 0.6705, 0.637], ["H", "2i", 0.4517, 0.1546, 0.444], ["O", "2i", 0.1651, 0.2525, 0.5955], ["N", "2i", 0.047, 0.191, 0.4323]], "relaxed_in": "r²SCAN+rVV10", "starting_structure": "a measured one from the Crystallography Open Database"}, "ground_state": {"method": "r²SCAN+rVV10", "program": "dft", "energy_above_hull_meV_per_atom": 155, "band_gap_eV": 2.61, "magnetic_order": "none"}, "notes_on_the_results": {"notes": ["Spin–orbit coupling doesn't change the gap in r²SCAN on this structure, and so is taken not to change HSE06's.", "The remaining notes are on the crystal's structure and ground state.", "Its volume ends 7% smaller than in the measured structure from which it began. The calculation leaves out thermal and zero-point expansion."]}, "run_times": {"this_property": ["HSE06 single point with band energies (72 atoms, 18 k-points, bands at 7 k-points): 34 s on 32 vCPUs (Intel Xeon).", "r²SCAN single point, 2 runs (72 atoms): 11 s (18 k-points) and 39 s (80 k-points) on 16 vCPUs (Intel Xeon).", "r²SCAN single point with band energies, 3 runs (72 atoms, 18 k-points): from 20 s (bands at 44 k-points) to 60 s (bands at 89 k-points) on 16 vCPUs (Intel Xeon), summing to 1.8 min.", "r²SCAN+SOC single point with band energies (72 atoms, 18 k-points, with a search for the band edges over many further k-points): 40 s on 16 vCPUs (Intel Xeon).", "Together these used 71 vCPU-minutes.", "Of these, the runs added for a study of the band edges with spin–orbit coupling (methods run: r²SCAN, r²SCAN+SOC) used 53 vCPU-minutes.", "A calculation may also rest on runs that weren't added for it."]}}